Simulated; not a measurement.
{"formula": "SrMn6As4", "space_group": "P-6m2", "property": "magnetocrystalline anisotropy and orbital moments", "method": {"name": "r²SCAN with spin–orbit coupling, in the projected form, by second variation, summed by tetrahedra, without the spins' canting", "program": "dft", "known_error": "On 20 ferromagnetic metals in our tests, given their measured structures and orders, it had the measured easy direction for 16 and the anisotropy constant within a factor of two for 10, but another order can reverse its sign. r²SCAN has no unique form for spins that can tilt. On 60 random magnets with small cells, in the DFT code but with smearing, older PAW data and coarser k-meshes, the spin–orbit part in its multicollinear form, which we trust less, differed from the projected form's by a median of 21%, and had the other sign for 6."}, "notes": ["The anisotropy is for 0 K, and includes the dipolar energy. We haven't tested the orbital moments against measurements.", "The remaining notes are on the crystal's structure and ground state.", "A non-collinear magnetic order, of which none was calculated, may be lower.", "r²SCAN can give a metal moments that are too large, or that the real one lacks, and can choose the wrong order.", "r²SCAN's large moments on Mn made several metals' volumes over 5% too large in our tests."], "caution": "Some of these results are doubtful; see the notes after them.", "structure": {"cell": {"a": 7.546, "c": 3.987}, "sites": [["Sr", "1a", 0, 0, 0], ["Mn", "3j", 0.5418, 0.4582, 0], ["Mn", "3k", 0.2051, 0.7949, 0.5], ["As", "1c", "1/3", "2/3", 0], ["As", "3k", 0.819, 0.181, 0.5]], "relaxed_in": "r²SCAN", "starting_structure": "a calculated one from the Alexandria database"}, "values": {"anisotropy_constant_MJ_per_m3": -0.11, "anisotropy_energy_meV_per_magnetic_atom": -0.023, "easy_plane_at_right_angles_to": "c", "direction_is_clear_of_the_k_point_error": true, "orbital_moments_μB": {"spins along c": {"Mn1": 0.015, "Mn2": 0.02}, "spins along a": {"Mn1": 0.014, "Mn2": 0.017}}}, "ground_state": {"method": "r²SCAN", "program": "dft", "energy_above_hull_meV_per_atom": 120, "magnetic_order": "ferrimagnetic"}, "notes_on_the_results": {"notes": ["In the calculated order, spins are parallel out to 2.90 Å, and opposed in all of the Mn1–Mn2 pairs at 3.10 Å and in none of the Mn1–Mn1 pairs at 3.99 Å. An element's sites are numbered as they come in the structure. The real crystal's pattern can be another.", "Spin–orbit coupling is added to the collinear state by second variation. In r²SCAN the spin moments within atomic spheres are Mn1 3.93, Mn2 −3.79 μB.", "The spins lie in the plane at right angles to c. Along c they cost 0.0231 meV per magnetic atom more, so K = −0.113 MJ/m³, to within about 0.005 from the k-points and how they are summed.", "In meV per magnetic atom, the energy along a less that along c is made of −0.0036 from spin–orbit coupling in second variation with smearing, −0.0012 from removing the smearing and −0.0183 from the dipolar fields between the atoms (without a sample's shape). Half the change in each element's spin–orbit energy is Sr −0.0015, Mn +0.0161, As −0.0183. That splits what two elements cause together equally between them, and would add up to the first part if second order were exact.", "Orbital moments are means over a site's atoms, projected on orthogonalised (Löwdin) atomic orbitals, in second variation, and positive where parallel to the atom's spin.", "The elements' parts nearly cancel, so second variation may be far off a self-consistent result.", "The dipolar part is summed over the spin density of the run without spin–orbit coupling. It leaves out each atom's field on itself, taking an atom to be all the points that lie nearest to it. With touching spheres as the atoms, it would be −0.0168 meV per magnetic atom, in place of −0.0183.", "In its projected form, r²SCAN sees the spin density only along the direction that is being tested, so a tilt of the spins away from that direction has no exchange field. Symmetry lets the spins cant when they lie along some of these directions. The projected form leaves out the energy of that canting, which can exceed the whole anisotropy, and reverse its sign.", "The finest k-mesh has 2,000 points. The directions' energies are summed on it by tetrahedra, which have no smearing but converge more slowly with the k-mesh. The density, the spin and orbital moments and the elements' shares have a Gaussian smearing of 0.1 eV. The PAW data and the cutoff, of 528 eV, are the defaults of the DFT code."]}, "run_times": {"this_property": ["r²SCAN single point (11 atoms, 250 k-points, spin-polarised): 67 s on 4 vCPUs (Intel Xeon).", "NumPy and SciPy, dipolar sum over the spin density: 13 s on 4 vCPUs (Intel Xeon).", "r²SCAN single point with force-theorem magnetic anisotropy, continued from the converged state (11 atoms, 250 k-points, 2,000-point k-mesh for the non-self-consistent bands, spin-polarised): 9.8 min on 4 vCPUs (Intel Xeon).", "Together these used 44 vCPU-minutes."]}}